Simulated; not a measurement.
{"formula": "BaNi5P3", "space_group": "Cmcm", "property": "Bader charges", "method": {"name": "r²SCAN, with Bader's analysis of the density", "program": "our DFT code", "known_error": "In our tests on over 100 crystals, our DFT code's and VASP's mean charges of an element differed by 0.01 e in the median, and by about 0.3 e at most, in perchlorates, where our DFT code's match a calculation with all the electrons."}, "notes": ["Sites are numbered by element in the order of the structure's list, and are given only where an element's atoms differ by 0.05 e or more.", "A Bader charge is not an oxidation state: in a salt it's usually smaller, and in an alloy it also counts how the atoms share the space.", "Our own script averages the atoms' charges, and gives any maximum of the density on a bond between two like atoms of a non-metal or metalloid to those atoms.", "Electrons between the atoms, as in an electride, count as an atom's unless the density has a maximum there."], "structure": {"cell": {"a": 3.618, "b": 11.86, "c": 11.726}, "sites": [["Ba", "4c", 0, 0.1645, 0.25], ["Ni", "4a", 0, 0, 0], ["Ni", "8f", 0, 0.1962, 0.5631], ["Ni", "8f", 0, 0.4489, 0.145], ["P", "4c", 0, 0.8884, 0.25], ["P", "8f", 0, 0.3808, 0.5317]], "relaxed_in": "r²SCAN", "starting_structure": "a calculated one from the Alexandria database"}, "values": {"mean_charges_e": {"Ba": 1.24, "Ni": 0.12, "P": -0.61}, "charges_of_unlike_sites_e": {"Ni1": 0.14, "Ni2": 0.13, "Ni3": 0.09, "P1": -0.65, "P2": -0.58}, "mean_basin_volumes_Å3": {"Ba": 22.0, "Ni": 11.3, "P": 15.7}}, "ground_state": {"method": "r²SCAN", "program": "our DFT code", "energy_above_hull_meV_per_atom": 43, "magnetic_order": "none"}, "run_times": {"this_property": ["Our DFT code, r²SCAN single point with Bader charges (18 atoms, 432 k-points): 49 s on 16 vCPUs (Intel Xeon)."]}}